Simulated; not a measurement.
{"formula": "Sc2Ge2O7", "space_group": "C2/m", "property": "point defect", "of": {"defect": "Sb on Ge's site"}, "method": {"name": "DD-RSH-CAM supercell at one k-point, with the atoms held where r²SCAN left them after a search in PBEsol, and corrected for its size", "program": "VASP 6.6.1, with our DFT code for the band gap and the permittivities, and pydefect 0.10.1 for the correction", "known_error": "Seventeen donors' levels were 0.19 eV from measured ones on average, but the six deeper than 0.1 eV were 0.4 off and the worst 1.7."}, "notes": ["Charges from +1 to −1 were calculated, in a supercell of 66 atoms whose images lie 9.8 Å apart. There, at one mean-value k-point, away from Γ, VASP relaxed ten defect structures with PBEsol, and then, with r²SCAN, the best at each charge that the defect held. A relaxation stops, often at its first step in the second functional, once it is predicted to gain under 4 meV more in the first or 8 meV in the second, and that gain is counted. One that runs out of steps may have up to 50 meV left. The size correction (after Kumagai and Oba) uses a static permittivity of 12 to 43 by axis.", "Only the nearest neighbours are listed, so longer bonds may be left out.", "In our tests on nine oxides of Zn, Cd or main-group metals, DD-RSH-CAM's gap was always wider than the measured one, by 0.7 eV on average. So this gap may be too wide, and levels may lie nearer one edge or both than is given.", "The remaining notes are on the crystal's structure and ground state.", "The gap in r²SCAN is typically 20 to 30% too narrow, by our tests."], "caution": "Some of these results are doubtful; see the notes after them.", "structure": {"cell": {"a": 6.569, "b": 8.696, "c": 4.921, "beta": 102.68}, "sites": [["Sc", "4g", 0, 0.3093, 0], ["Ge", "4i", 0.2369, 0, 0.4039], ["O", "2c", 0, 0, 0.5], ["O", "4i", 0.4128, 0, 0.7296], ["O", "8j", 0.2382, 0.1669, 0.2046]], "relaxed_in": "r²SCAN", "starting_structure": "a calculated one from the Open Quantum Materials Database"}, "values": {"host_band_gap_eV": 8.04, "stable_charges": [1, -1], "transition_levels": [{"charges": "+1/-1", "above_valence_band_eV": 5.46, "below_conduction_band_eV": 2.57}]}, "ground_state": {"method": "r²SCAN", "program": "our DFT code", "energy_above_hull_meV_per_atom": 11, "magnetic_order": "none"}, "notes_on_the_results": {"notes": ["The perfect crystal gains by a distortion that a defect or a carrier set off in another calculation, so it is probably unstable at 0 K, and these numbers are for the undistorted form.", "VASP then ran DD-RSH-CAM on three of the defect's structures and on the perfect cell, with the atoms held. Those are the states that were stable in r²SCAN or might become so, and the hybrid hasn't tested any other charge. The valence-band top is the perfect cell's highest level, moved by r²SCAN's step from its k-point to the true top, and the gap of 8.0 eV is DD-RSH-CAM's by our DFT code. DD-RSH-CAM's share of exact exchange falls from 100% at short range to 28% at long range, which is the inverse of the crystal's electronic permittivity, and is half way between at 0.3 Å.", "As the Fermi level rises through the gap, the defect's charge goes from +1 to −1. (+1/−1) lies 5.46 eV above the valence-band top and 2.57 eV below the conduction-band bottom. It takes more than one electron at once (negative U), and there the charge 0 lies 0.69 eV higher.", "Counting from the valence-band top, the study from r²SCAN's energies, in HSE06's gap of 6.3 eV, has (+1/−1) at 3.68 eV. That puts (+1/−1) 2.65 eV below HSE06's conduction-band bottom.", "At a charge of +1, it has 5 O at 1.87 to 2.13 Å, where Ge had 4 O at 1.72 to 1.76 Å. At a charge of −1, it has 4 O at 1.99 to 2.22 Å, where Ge had 4 O at 1.72 to 1.76 Å, and lies 0.5 Å off the site, and one O atom has moved 1.4 Å off its site.", "At a charge of −1, DD-RSH-CAM leaves a force of 1.5 eV/Å, net of any in the perfect cell, on an atom, so that state might gain up to some tenths of an eV by relaxing.", "The remaining notes are on the crystal's structure and ground state.", "The crystal lies 11 meV per atom above another structure of this formula, one from the Materials Project in space group Fd-3m."]}, "run_times": {"this_property": ["Our DFT code, r²SCAN DFPT permittivity and Born charges with their ground state (11 atoms, 80 k-points, further k-points of its own for the field's response): 8 s on 16 vCPUs (AMD EPYC).", "Our DFT code, RPA@r²SCAN dielectric matrix at one q-point with its ground state (11 atoms, 5 k-points, 1,231 empty bands, 150 eV screening cutoff): 15 s on 16 vCPUs (AMD EPYC).", "Our DFT code, DD-RSH-CAM single point (11 atoms, 48 k-points): 25 s on 16 vCPUs (AMD EPYC).", "Our DFT code, DD-RSH-CAM's screened stand-in single point with band energies (11 atoms, 48 k-points, bands at 2 k-points): 40 s on 16 vCPUs (AMD EPYC).", "Our DFT code, r²SCAN single point (11 atoms, 80 k-points): 5 s on 4 vCPUs (AMD EPYC).", "Our DFT code, HSE06 single point with band energies (11 atoms, 48 k-points, bands at 2 k-points): 27 s on 16 vCPUs (AMD EPYC).", "Our DFT code, r²SCAN single point with band energies (11 atoms, 144 k-points, bands at 4 k-points): 7 s on 4 vCPUs (AMD EPYC).", "Our DFT code, r²SCAN DFPT Γ-point phonons, permittivity and Born charges with their ground state (11 atoms, 80 k-points, further k-points of its own for the field's response): 20 s on 16 vCPUs (AMD EPYC).", "pydefect, finite-size charge corrections, 11 runs: 2 to 3 s each on 4 vCPUs (AMD EPYC), summing to 28 s.", "Its runs, timed or not, include those on the perfect crystal, and the semilocal search for the defect's structures."]}}